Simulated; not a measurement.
{"formula": "Ho2Co7B3", "space_group": "P6/mmm", "property": "Bader charges", "method": {"name": "r²SCAN, with Bader's analysis of the density", "program": "our DFT code", "known_error": "In our tests on ten compounds of lanthanides with 4f in the core, our DFT code's charge on the lanthanide was 0.03 to 0.08 e higher than VASP's, and no other element's differed by more."}, "notes": ["A Bader charge is not an oxidation state: in a salt it's usually smaller, and in an alloy it also counts how the atoms share the space.", "Our own script averages the atoms' charges, and gives any maximum of the density on a bond between two like atoms of a non-metal or metalloid to those atoms.", "Electrons between the atoms, as in an electride, count as an atom's unless the density has a maximum there.", "The remaining notes are on the crystal's structure and ground state.", "Ho is calculated as trivalent, with its 4f electrons held in the core, so their moment and levels are left out. Its PAW file is pslibrary's, regenerated with an added f projector that was set by agreement with VASP.", "r²SCAN puts the magnetic metals Cr, Fe and Co too low in energy beside many of their compounds, so one that has been made can seem unstable, most of all where that element is among its competing phases.", "r²SCAN can give a metal moments that are too large, or that the real one lacks, and can choose the wrong order."], "structure": {"cell": {"a": 5.006, "c": 12.581}, "sites": [["Ho", "1a", 0, 0, 0], ["Ho", "1b", 0, 0, 0.5], ["Ho", "2e", 0, 0, 0.2638], ["Co", "2c", "1/3", "2/3", 0], ["Co", "6i", 0.5, 0, 0.1533], ["Co", "6i", 0.5, 0, 0.385], ["B", "2d", "1/3", "2/3", 0.5], ["B", "4h", "1/3", "2/3", 0.2706]], "relaxed_in": "r²SCAN", "starting_structure": "a calculated one from the Materials Project"}, "values": {"mean_charges_e": {"Ho": 1.54, "Co": -0.23, "B": -0.49}, "mean_basin_volumes_Å3": {"Ho": 14.1, "Co": 11.9, "B": 8.3}}, "ground_state": {"method": "r²SCAN", "program": "our DFT code", "energy_above_hull_meV_per_atom": 30, "magnetic_order_without_4f_moments": "ferromagnetic"}, "run_times": {"this_property": ["Our DFT code, r²SCAN single point with Bader charges (24 atoms, 400 k-points, spin-polarised): 65 s on 16 vCPUs (AMD EPYC)."]}}